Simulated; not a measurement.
{"formula": "Rb5Cd2Tl11", "space_group": "Amm2", "property": "electric field gradients and quadrupole couplings", "method": {"name": "r²SCAN", "program": "dft", "known_error": "In our tests on 74 crystals, 83 quadrupole couplings of various elements lay typically 10% from the measured ones, and within 25% four times in five, though small ones can be far off."}, "notes": ["The gradients are for atoms at rest. Vzz is the tensor's principal value of largest size. A coupling is the size of eQVzz/h, for the isotope's tabulated quadrupole moment Q (Stone, IAEA, INDC(NDS)-0833, 2021). A site's number counts its element's sites in the structure's order.", "Spin–orbit coupling is left out, which can move the gradients at and beside Tl. In our tests it moved some heavy elements' by next to nothing, and Bi's in Bi₂Se₃ by over half."], "structure": {"cell": {"a": 5.694, "b": 17.78, "c": 13.07}, "sites": [["Rb", "2a", 0, 0, 0], ["Rb", "4d", 0, 0.1918, 0.2167], ["Rb", "4e", 0.5, 0.1904, 0.9267], ["Cd", "4c", 0.2504, 0, 0.5694], ["Tl", "2a", 0, 0, 0.3447], ["Tl", "2b", 0.5, 0, 0.194], ["Tl", "2b", 0.5, 0, 0.7983], ["Tl", "4d", 0, 0.0984, 0.747], ["Tl", "4d", 0, 0.1603, 0.4993], ["Tl", "4e", 0.5, 0.1026, 0.3882], ["Tl", "4e", 0.5, 0.1582, 0.6381]], "relaxed_in": "r²SCAN", "starting_structure": "a calculated one from the Materials Project"}, "values": {"sites": {"Rb1": {"Vzz_1e21_V_per_m2": 4.77, "asymmetry": 0.57, "Vzz_axis": "along b", "isotope": "87Rb", "quadrupole_coupling_size_MHz": 15.4, "highest_NQR_line_MHz": 8.1}, "Rb2": {"Vzz_1e21_V_per_m2": -4.16, "asymmetry": 0.66, "Vzz_axis": "towards a neighbouring Tl", "isotope": "87Rb", "quadrupole_coupling_size_MHz": 13.4, "highest_NQR_line_MHz": 7.18}, "Rb3": {"Vzz_1e21_V_per_m2": -4.3, "asymmetry": 0.3, "Vzz_axis": "towards a neighbouring Tl", "isotope": "87Rb", "quadrupole_coupling_size_MHz": 13.9, "highest_NQR_line_MHz": 7.05}, "Cd": {"Vzz_1e21_V_per_m2": -7.27, "asymmetry": 0.15}, "Tl1": {"Vzz_1e21_V_per_m2": -7.44, "asymmetry": 0.56}, "Tl2": {"Vzz_1e21_V_per_m2": 26.4, "asymmetry": 0.37}, "Tl3": {"Vzz_1e21_V_per_m2": 4.08, "asymmetry": 0.46}, "Tl4": {"Vzz_1e21_V_per_m2": 9.31, "asymmetry": 0.62}, "Tl5": {"Vzz_1e21_V_per_m2": -3.9, "asymmetry": 0.47}, "Tl6": {"Vzz_1e21_V_per_m2": -13.2, "asymmetry": 0.36}, "Tl7": {"Vzz_1e21_V_per_m2": 10.5, "asymmetry": 0.04}}}, "ground_state": {"method": "r²SCAN", "program": "dft", "energy_above_hull_meV_per_atom": 0, "magnetic_order": "none"}, "notes_on_the_results": {"notes": ["At Cd, Tl1, Tl2, Tl3, Tl4, Tl5, Tl6 and Tl7, a coarser mesh of k-points may change the gradient by up to a quarter, or by 0.04 × 10²¹ V/m² where it is small.", "We haven't compared a gradient at Tl1, Tl2, Tl3, Tl4, Tl5, Tl6 and Tl7 with measurement, so the known error doesn't cover it."]}, "run_times": {"this_property": ["r²SCAN single point with electric field gradients, 2 runs (18 atoms): 31 s (144 k-points) and 46 s (288 k-points) on 16 vCPUs (AMD EPYC)."]}}